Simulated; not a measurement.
{"formula": "Mn2Pd6Cu", "space_group": "Fmmm", "property": "plasma frequency and Fermi velocity", "method": {"name": "r²SCAN", "program": "The DFT code and BoltzTraP2 26.3.1", "known_error": "In our tests on 28 metals, its plasma frequencies missed the measured ones by 13% in the median and were mostly too high, most of all in the magnets Fe and FeSn, at 1.7 and 2.6 times the measured."}, "notes": ["BoltzTraP2 interpolated the bands from 259 irreducible k-points. The sums over the Fermi surface are at 300 K, without spin–orbit coupling. The plasma frequency is Drude's, unscreened. All electrons are taken to have one mean free path λ, which isn't calculated. Correlations that make electrons heavier are left out.", "These are the figures of the magnetic order that is given, and can change much with that order.", "The remaining notes are on the crystal's structure and ground state.", "r²SCAN can give a metal moments that are too large, or that the real one lacks, and can choose the wrong order."], "structure": {"cell": {"a": 3.991, "b": 10.982, "c": 11.864}, "sites": [["Mn", "8i", 0, 0, 0.3369], ["Pd", "8h", 0, 0.3405, 0], ["Pd", "16m", 0, 0.1593, 0.1664], ["Cu", "4a", 0, 0, 0]], "relaxed_in": "r²SCAN", "starting_structure": "a calculated one from the Alexandria database"}, "values": {"plasma_frequency_eV": 5.64, "rms_fermi_velocity_1e5_m_per_s": 6.35, "resistivity_times_mean_free_path_1e-16_ohm_m2": 10.9, "lowest_plasma_frequency_eV": 5.41, "highest_plasma_frequency_eV": 5.95, "resistivity_times_mean_free_path_along_best_axis_1e-16_ohm_m2": 9.66, "resistivity_times_mean_free_path_along_worst_axis_1e-16_ohm_m2": 11.7}, "ground_state": {"method": "r²SCAN", "program": "dft", "energy_above_hull_meV_per_atom": 12, "magnetic_order": "antiferromagnetic"}, "notes_on_the_results": {"notes": ["The plasma frequency is 5.95 eV along c, 5.56 along b and 5.41 along a, with a root mean square of 5.64. On their own k-mesh, these sums have 0.44 states per eV and atom at the Fermi level.", "The resistivity times λ is 9.66 × 10⁻¹⁶ Ω m² along c, 11.6 along a and 11.7 along b, with a harmonic mean of 10.9.", "The remaining notes are on the crystal's structure and ground state.", "Another structure of this formula, one from Alexandria in space group P4_2/mnm, lies 9 meV per atom below the crystal."]}, "run_times": {"this_property": ["r²SCAN single point with band energies, 3 runs (9 atoms, 648 k-points, spin-polarised): from 18 s (bands at 121 k-points) to 60 s (bands at 320 k-points) on 16 vCPUs (AMD EPYC), summing to 1.9 min.", "BoltzTraP2, band interpolation and Boltzmann transport, 2 runs (9 atoms, 12 bands): 21 s (259 irreducible k-points) and 25 s (121 irreducible k-points) on 4 vCPUs (Intel Xeon).", "Together these used 33 vCPU-minutes."]}}